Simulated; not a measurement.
{"material": "amorphous Ta₂O₅", "defect": "interstitial H", "method": "These results are calculated by density functional theory, in the hybrid HSE06 unless a key names another functional. The film is modelled by 6 periodic cells, with no surface, which were chosen from 8 for a low energy and a wide gap. First the learned potential PET-MAD-S 1.6 quenched them from the melt at about 70 K/ps, with springs to keep hot anions from pairing. r²SCAN then aged each by keeping whichever of over 100 local disturbances lowered it, and r²SCAN+rVV10 relaxed it to zero stress. Plain r²SCAN then relaxed its atoms once more. Each site is a random hollow of a cell. The film only relaxes about the defect, and isn't melted or annealed with it, so an impurity that was there during growth may be bonded otherwise. The search can move the defect by a bond or more, and to another place at each charge. Our plane-wave PAW DFT code relaxed each charge at fixed volume and spin, first in r²SCAN (500 eV) from distorted starts and from the neighbouring charges' structures, and then in HSE06 (450 eV) from the best of those, at Γ. Spin–orbit coupling and zero-point motion are left out. Charged cells have Kumagai and Oba's correction, and vertical levels that of Gake et al., both in our own code, with the film's dielectric constants from perturbation theory in r²SCAN, at Γ in one to three of its cells.", "known_error": "In our tests, mostly on vacancies, H and main-group guests in oxides and nitrides, a site's thermodynamic level in HSE06 moved by 0.05 eV in VASP at the same structures (root mean square), by 0.2 in a cell four times as large, and by 0.2 with 60% more starts, which moved a mean of six sites by 0.1. Most hardly moved, and a few by 1 eV or more. Those starts moved HSE06's vertical levels by 0.4 eV, and formation energies in both HSE06 and r²SCAN by 0.2, apart from two sites in Si₃N₄. Where we compared them, HSE06's gaps of such cells lay from about 1.5 eV under measured ones (SiO₂ and AlN) to about 1 over (Nb₂O₅), so whether a level near an edge is in a real film's gap isn't settled.", "check_against_measurements": "In HSE06, eleven vertical levels in amorphous oxides were 0.9 eV from measured absorption, photoemission and detrapping energies (root mean square), which misses our bar of 0.6, though an absorption also has the attraction that these leave out. The error in a change was 1.2 eV, against 2.1 for predicting none. HSE06's thermodynamic levels in two silicate glasses failed against redox potentials in melts: under 80% of pairs were in order, and changes were worse than predicting none. A melt compensates each charge and these cells don't, and the errors follow the defect's charge, by about 1 eV for each unit.", "definitions": "A level is the Fermi level at which two relaxed charges are equal in energy, whatever barrier lies between them. A vertical level keeps the atoms of its first charge, and has no attraction between electron and hole. Each method's edges are its own highest filled and lowest empty levels of the same cell with nothing added. They can be tail states, and they and the film's own traps can lie on the miscoordinated atoms that a fast quench leaves. U is the level at which a charge gains an electron less that at which it loses one. It is given only at sites where every carrier is on or beside the defect, so its mean needn't be the difference of the mean levels. A carrier counts as spread if under about half of it lies in a sphere of 15 atoms' volume. So small a cell can't hold a shallow, hydrogen-like state. A state with no unpaired electron is spin-restricted. Each method has its own state of each charge, which is the lowest that it found, except that one with a spread carrier has to be 0.7 eV lower to count, and one with a carrier trapped elsewhere 0.5 eV. Charges that weren't tried can be lower, as the film itself can trap further carriers. A bond is any contact within 0.45 Å of the covalent radii's sum that no third atom bridges at over 80°. Formation energies have the Fermi level at the method's own valence edge, and exchange atoms with H₂ molecules. They leave out what the glass itself gained, where undoing the defect shows a gain. An atom's spin or share is that in its Voronoi cell.", "charges_tried": ["+1", "0", "−1"], "site": "2 of 12", "place_angstrom": [9.11, 7.76, 4.61], "the_host_cells_atoms_by_number_of_bonds_in_r2scan": {"O": {"2": 39, "3": 36}, "Ta": {"5": 3, "6": 19, "7": 7, "8": 1}}, "structure_before_relaxing_made_from_the_r2scan_host": {"lattice_angstrom": [[10.972, 0.326, 0.178], [0.326, 10.692, 0.306], [0.178, 0.302, 11.403]], "positions_angstrom": {"O1": [9.12, 1.11, 5.41], "O2": [6.64, 9.66, 9.04], "O3": [6.94, 6.23, 7.43], "O4": [2.41, 11.3, 6.2], "O5": [-0.69, 6.85, 5.86], "O6": [0.71, 10.57, 8.87], "O7": [4.7, 2.61, 10.35], "O8": [5.0, 7.22, 8.99], "O9": [5.05, 10.96, 4.93], "O10": [4.13, 5.21, 5.41], "O11": [1.78, 2.2, 9.85], "O12": [7.24, 2.14, 0.61], "O13": [6.12, 8.64, 3.87], "O14": [2.3, 6.56, 7.61], "O15": [3.1, 6.68, 10.69], "O16": [1.21, -0.17, 0.06], "O17": [9.2, 5.9, 4.28], "O18": [11.85, 8.94, 10.78], "O19": [10.72, 2.73, 11.84], "O20": [6.11, 3.66, 3.48], "O21": [3.36, 7.73, 4.37], "O22": [10.75, 1.38, 3.61], "O23": [0.74, 7.41, 3.54], "O24": [1.09, 4.45, 0.43], "O25": [10.9, 8.22, 8.24], "O26": [6.83, 5.93, 4.72], "O27": [7.34, 10.65, 6.46], "O28": [9.76, 2.86, 9.66], "O29": [2.49, 4.42, 9.53], "O30": [5.36, 8.13, 11.57], "O31": [5.08, 6.54, 2.51], "O32": [4.83, 9.87, 7.11], "O33": [9.37, 0.71, 1.64], "O34": [8.5, 4.32, 6.14], "O35": [7.92, 8.31, 6.05], "O36": [9.06, 9.84, 4.25], "O37": [0.17, 4.16, 8.31], "O38": [1.68, 2.04, 1.8], "O39": [10.62, 2.53, 6.91], "O40": [9.73, 5.13, 11.0], "O41": [7.64, 4.14, 8.94], "O42": [5.32, 7.67, 6.09], "O43": [-1.21, 10.54, 10.7], "O44": [2.3, 7.06, 1.43], "O45": [9.37, 5.84, 7.84], "O46": [1.03, 5.11, 5.94], "O47": [9.27, 8.24, 10.52], "O48": [0.05, 4.51, 2.79], "O49": [8.17, 2.11, 7.61], "O50": [3.13, 0.96, 8.37], "O51": [4.05, 9.06, 2.14], "O52": [7.53, 6.54, 10.31], "O53": [1.52, 9.93, 2.88], "O54": [2.13, 5.14, 3.78], "O55": [3.35, 3.11, 3.4], "O56": [2.87, 3.1, 7.06], "O57": [10.34, 6.9, 1.13], "O58": [4.72, 1.64, 1.7], "O59": [1.23, 2.74, 4.7], "O60": [5.44, 5.37, 10.97], "O61": [3.26, 9.29, 9.56], "O62": [6.61, 10.23, 1.36], "O63": [3.38, 4.55, 1.39], "O64": [5.05, 10.72, 10.9], "O65": [4.38, 2.5, 5.35], "O66": [4.72, 4.62, 8.47], "O67": [7.19, 1.25, 9.94], "O68": [7.52, 7.62, 1.45], "O69": [7.94, 5.13, 1.75], "O70": [11.21, 10.17, 6.13], "O71": [0.66, 6.06, 9.71], "O72": [6.82, 1.14, 3.43], "O73": [8.72, 3.01, 3.49], "O74": [9.09, 10.19, 8.16], "O75": [5.35, 1.66, 7.69], "Ta76": [2.46, 8.34, 2.86], "Ta77": [4.45, 6.31, 12.17], "Ta78": [7.82, 4.61, 3.48], "Ta79": [5.12, 9.08, 9.89], "Ta80": [0.24, 5.82, 4.24], "Ta81": [0.33, 6.09, 7.58], "Ta82": [2.77, 3.79, 5.21], "Ta83": [5.98, 8.61, 1.94], "Ta84": [0.95, 6.64, -0.04], "Ta85": [8.39, 6.34, 6.15], "Ta86": [1.78, 3.88, 2.24], "Ta87": [0.42, 0.71, 1.55], "Ta88": [5.6, 1.16, 0.05], "Ta89": [11.29, 4.23, 10.46], "Ta90": [8.83, 1.56, -0.27], "Ta91": [9.37, 9.85, 6.15], "Ta92": [8.78, 6.74, 11.74], "Ta93": [8.68, 1.03, 3.46], "Ta94": [0.26, 1.14, 5.36], "Ta95": [10.26, 9.46, 9.58], "Ta96": [5.11, 2.06, 3.51], "Ta97": [3.45, 2.87, 8.94], "Ta98": [7.32, 11.47, 8.37], "Ta99": [3.45, 6.04, 8.92], "Ta100": [6.5, 5.53, 9.11], "Ta101": [6.09, 9.38, 5.7], "Ta102": [3.84, 0.93, 6.44], "Ta103": [4.97, 6.63, 4.59], "Ta104": [2.15, 10.82, 9.91], "Ta105": [9.28, 3.69, 7.79], "H106": [9.11, 7.76, 4.61]}}, "gap_in_hse06_ev": 4.84, "gap_in_r2scan_ev": 3.73, "levels": [{"charges": "+1/0", "above_valence_edge_in_hse06_ev": 4.53, "below_conduction_edge_in_hse06_ev": 0.31, "above_valence_edge_in_r2scan_ev": 3.75, "notes_on_hse06": ["Here the spin changes on the atoms beside the H, and hardly on the H itself."]}, {"charges": "0/−1", "above_valence_edge_in_hse06_ev": 4.3, "below_conduction_edge_in_hse06_ev": 0.55, "above_valence_edge_in_r2scan_ev": 3.33, "notes_on_hse06": ["Here the spin changes on the atoms beside the H, and hardly on the H itself."]}, {"charges": "+1/−1", "above_valence_edge_in_hse06_ev": 4.41, "below_conduction_edge_in_hse06_ev": 0.43, "above_valence_edge_in_r2scan_ev": 3.54}], "vertical_levels": [{"from_charge": "0", "to_charge": "+1", "above_valence_edge_in_hse06_ev": 3.36, "below_conduction_edge_in_hse06_ev": 1.48}, {"from_charge": "−1", "to_charge": "0", "above_valence_edge_in_hse06_ev": 0.68, "below_conduction_edge_in_hse06_ev": 4.17}], "u_by_charge_in_hse06_ev": {"0": -0.24}, "states_in_hse06": [{"charge": "+1", "unpaired_electrons": 0, "carriers": "on or beside the defect", "lowest_of_the_charges_tried_at_fermi_levels": "below 4.41 eV", "formation_energy_in_hse06_ev": -3.86, "formation_energy_in_r2scan_ev": -3.01, "correction_included_in_hse06_ev": 0.08, "bonds_of_the_added_H": "O at 0.96 Å", "unpaired_electrons_tried_in_either_method": [0], "starts": {"HSE06": 1, "r²SCAN": 27}, "largest_force_ev_per_angstrom": 0.023, "relaxed_positions_of_atoms_that_moved_over_0.15_angstrom": {"O1": [9.27, 0.95, 5.46], "O5": [-0.99, 7.33, 6.08], "O25": [11.12, 8.32, 8.36], "O35": [7.71, 8.3, 5.96], "O46": [0.69, 5.36, 5.94], "O69": [8.04, 5.15, 1.88], "O73": [8.73, 2.98, 3.65], "Ta81": [0.26, 6.2, 7.67], "Ta82": [2.91, 3.72, 5.14], "Ta91": [9.28, 9.6, 6.14], "H106": [11.97, 9.57, 6.6]}}, {"charge": "0", "unpaired_electrons": 1, "carriers": "on or beside the defect", "formation_energy_in_hse06_ev": 0.67, "formation_energy_in_r2scan_ev": 0.74, "bonds_of_the_added_H": "O at 0.96 Å", "atoms_with_most_spin": [{"atom": "Ta91", "spin": 0.67, "from_the_added_atom_angstrom": 2.7, "bonds": "O at 2.01, O at 2.03, O at 2.04, O at 2.10, O at 2.12, O at 2.13, O at 2.66 Å"}], "other_minima": [{"uncorrected_energy_over_this_in_hse06_ev": -0.08, "unpaired_electrons": 1, "carriers": "some trapped elsewhere in the film"}, {"uncorrected_energy_over_this_in_hse06_ev": 1.74, "unpaired_electrons": 1}], "unpaired_electrons_tried_in_either_method": [1], "starts": {"HSE06": 3, "r²SCAN": 28}, "largest_force_ev_per_angstrom": 0.024, "relaxed_positions_of_atoms_that_moved_over_0.15_angstrom": {"O36": [9.19, 9.78, 4.12], "Ta91": [9.24, 9.72, 6.14], "H106": [11.92, 9.66, 6.65]}}, {"charge": "−1", "unpaired_electrons": 0, "lowest_of_the_charges_tried_at_fermi_levels": "above 4.41 eV", "formation_energy_in_hse06_ev": 4.97, "formation_energy_in_r2scan_ev": 4.07, "correction_included_in_hse06_ev": 0.05, "bonds_of_the_added_H": "Ta at 1.77, Ta at 2.37 Å", "unpaired_electrons_tried_in_either_method": [0], "starts": {"HSE06": 1, "r²SCAN": 21}, "largest_force_ev_per_angstrom": 0.017, "relaxed_positions_of_atoms_that_moved_over_0.15_angstrom": {"O5": [-0.89, 7.06, 5.76], "O14": [2.51, 6.14, 7.4], "O15": [3.22, 6.65, 10.84], "O18": [11.89, 9.09, 10.72], "O25": [10.95, 8.36, 8.15], "O29": [2.49, 4.28, 9.67], "O31": [5.25, 6.55, 2.5], "O38": [1.6, 2.2, 1.77], "O40": [9.92, 5.3, 10.88], "O44": [2.15, 7.33, 1.37], "O45": [9.51, 5.89, 7.74], "O46": [0.7, 4.92, 5.89], "O48": [0.08, 4.69, 2.78], "O53": [1.71, 10.14, 2.96], "O57": [10.41, 7.0, 1.02], "O60": [5.6, 5.19, 11.1], "O63": [3.36, 4.81, 1.54], "O66": [4.68, 4.58, 8.63], "O71": [1.21, 6.34, 9.47], "Ta77": [4.67, 6.29, 12.15], "Ta81": [0.48, 6.28, 7.39], "Ta84": [1.04, 6.75, -0.1], "Ta86": [1.77, 4.03, 2.24], "Ta99": [3.32, 5.95, 9.01], "H106": [12.2, 7.49, 6.23]}}]}